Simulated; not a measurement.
{"series": "Hf adatoms on faces of Al", "what_changes": "the face", "about": "These values are gathered from the members' own records, and the series may have further members that aren't given here. A pair of members is compared in the methods that have both. The methods disagree on it if two put it in opposite orders, each by more than any stated margin, and it's otherwise too close to tell if one is within that margin. Signs are counted likewise. A percentage is null where the mean size is within the margin. Agreement between methods doesn't show that they're right.", "quantities": [{"quantity": "barrier for hopping, in the easiest direction, in eV", "methods_and_checks": ["Plane-wave PAW in the DFT code. Sites and paths were searched on a learned potential that was corrected to each member's first method, and were converged in every semilocal one, while any hybrid's values are single points. A barrier for hopping is the highest saddle on the lowest route that was found from the adatom's lowest site to a copy of it, less that site's energy. On flat faces, mostly of metals, r²SCAN+rVV10's barriers have a median error of 26% against 87 measurements, which misses our mark of 20%."], "members": [{"member": "Al(100)", "r²SCAN+rVV10": 0.805, "PBEsol": 0.713, "RPBE": 0.715}, {"member": "Al(111)", "r²SCAN+rVV10": 0.111, "PBEsol": 0.099, "RPBE": 0.064}], "agreement": {"margin": 0.02, "all methods": {"on_each_member's_sign": {"agree": 2, "disagree": 0}, "on_each_pair's_order": {"agree": 1, "disagree": 0}}, "PBEsol against r²SCAN+rVV10": {"on_each_member's_sign": {"agree": 2, "disagree": 0}, "on_each_pair's_order": {"agree": 1, "disagree": 0}, "mean_difference": -0.052, "mean_absolute_difference_as_percent_of_the_mean_size": 11.4, "mean_absolute_difference_in_changes_between_members_as_percent_of_their_mean_size": 11.5}, "RPBE against r²SCAN+rVV10": {"on_each_member's_sign": {"agree": 2, "disagree": 0}, "on_each_pair's_order": {"agree": 1, "disagree": 0}, "mean_difference": -0.0685, "mean_absolute_difference_as_percent_of_the_mean_size": 15.0, "mean_absolute_difference_in_changes_between_members_as_percent_of_their_mean_size": 6.2}}}, {"quantity": "adsorption energy, in eV", "methods_and_checks": ["Plane-wave PAW in the DFT code. Sites and paths were searched on a learned potential that was corrected to each member's first method, and were converged in every semilocal one, while any hybrid's values are single points. An adsorption energy is from the clean slab and the free atom, and is negative where the atom binds. Against 26 measured adsorption energies of metal atoms, nearly all on metals, r²SCAN+rVV10's median error is 26% (0.53 eV; always guessing the measured median gives 15%), and it binds too strongly in 21. That misses our mark of 10%."], "members": [{"member": "Al(100)", "r²SCAN+rVV10": -4.638, "PBEsol": -5.214, "RPBE": -4.331}, {"member": "Al(110)", "note": "Its own record lists a doubt, and the adatom is only metastable on the surface. A rearranged structure has an adsorption energy of -6.99 eV in r²SCAN+rVV10.", "r²SCAN+rVV10": -5.501, "PBEsol": -5.876, "RPBE": -4.921}, {"member": "Al(111)", "r²SCAN+rVV10": -4.074, "PBEsol": -4.624, "RPBE": -3.646}], "agreement": {"margin": 0.02, "all methods": {"on_each_member's_sign": {"agree": 3, "disagree": 0}, "on_each_pair's_order": {"agree": 3, "disagree": 0}}, "PBEsol against r²SCAN+rVV10": {"on_each_member's_sign": {"agree": 3, "disagree": 0}, "on_each_pair's_order": {"agree": 3, "disagree": 0}, "mean_difference": -0.5, "mean_absolute_difference_as_percent_of_the_mean_size": 10.6, "mean_absolute_difference_in_changes_between_members_as_percent_of_their_mean_size": 14.1}, "RPBE against r²SCAN+rVV10": {"on_each_member's_sign": {"agree": 3, "disagree": 0}, "on_each_pair's_order": {"agree": 3, "disagree": 0}, "mean_difference": 0.438, "mean_absolute_difference_as_percent_of_the_mean_size": 9.3, "mean_absolute_difference_in_changes_between_members_as_percent_of_their_mean_size": 19.1}}}]}